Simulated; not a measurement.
{"formula": "Bi2WO6", "space_group": "Pca2_1", "property": "an insulator's quasiparticle gap, as photoemission measures it", "method": {"name": "a repeat of G₀W₀, starting from the crystal as relaxed in r²SCAN", "program": "VASP 6.6.1", "settings": {"start": "r²SCAN"}, "as_run": ["G₀W₀ was repeated only on a coarser k-mesh and with the smaller bases, with no estimate of the repeat's own error. The corrections for finer meshes and for the largest basis are our DFT code's in both results, and are unchecked."], "by_quantity": ["band gap, least direct gap: G₀W₀ from r²SCAN"], "the_first_calculation_in_general": "One step of many-body perturbation theory corrects a starting functional's band edges for screened exchange and correlation. Excitons, phonons and spin–orbit coupling, which usually lower absorption edges, are left out. Started from r²SCAN it averaged 0.1 eV above 24 simple solids' measured gaps, and started from HSE06 0.3, scattering by 0.2. From r²SCAN, shallow filled d levels left gaps too narrow, by 1.4 eV in CuCl and 0.5 in ZnO, probably partly because our basis is incomplete. Our DFT code calculates the quasiparticle levels. Our own scripts extrapolate them in plane waves and k-points, interpolate the corrections onto the crystal's denser bands, and for heavy atoms may estimate spin–orbit coupling from its effect in r²SCAN."}, "notes": ["VASP repeated G₀W₀ from r²SCAN on the ground state's structure, with its own PAW files, on 2 k-points. VASP also repeated the runs that extrapolate the basis, up to a cutoff of 165 eV in the screening, on a coarse mesh. The corrections for finer meshes and higher cutoffs are our DFT code's."], "caution": "Some of these results are doubtful; see the notes after them.", "structure": {"cell": {"a": 5.48, "b": 16.569, "c": 5.5}, "sites": [["Bi", "4a", 0.0228, 0.0768, 0], ["Bi", "4a", 0.0242, 0.5768, 0.4917], ["W", "4a", -0.0042, 0.7503, 0.0297], ["O", "4a", 0.0701, 0.1422, 0.6092], ["O", "4a", 0.0755, 0.643, 0.0977], ["O", "4a", 0.2149, 0.7694, 0.7952], ["O", "4a", 0.2283, 0.2688, 0.8498], ["O", "4a", 0.2356, 1.0003, 0.2863], ["O", "4a", 0.2352, 0.5005, 0.7766]], "relaxed_in": "r²SCAN", "starting_structure": "a measured one from the Crystallography Open Database"}, "values": {"band_gap_by_G₀W₀_from_r²SCAN_in_eV": 3.79, "least_direct_gap_by_G₀W₀_from_r²SCAN_in_eV": 3.79, "excess_of_the_least_direct_gap_over_the_band_gap_by_G₀W₀_from_r²SCAN_in_eV": 0}, "notes_on_the_results": {"notes": ["Band gap by G₀W₀: 3.79 eV with VASP's runs in place of those of our DFT code, against 3.73 from our DFT code alone.", "G₀W₀ was repeated only on a coarser k-mesh and with the smaller bases, with no estimate of the repeat's own error. The corrections for finer meshes and for the largest basis are our DFT code's in both results, and are unchecked."]}, "run_times": {"this_calculation": ["VASP, G₀W₀@r²SCAN quasiparticle energies with their ground state, 2 runs (36 atoms, 2 k-points): 23 min (1,328 bands, 100 eV screening cutoff) and 27 min (1,408 bands, 105 eV screening cutoff) on 16 vCPUs (Intel Xeon).", "VASP, G₀W₀@r²SCAN quasiparticle energies with their ground state (36 atoms, 2 k-points, 2,580 bands, 165 eV screening cutoff): 31 min on 60 vCPUs (Intel Xeon).", "Together these used 44 vCPU-hours."]}}